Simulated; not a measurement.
{"formula": "CaS", "space_group": "Fm-3m", "property": "the electronic and static permittivities, Born charges and optical vibrations at Γ", "method": {"name": "the dielectric response, starting from the crystal as relaxed in r²SCAN+D3", "program": "our DFT code", "run_in": "r²SCAN+D3", "as_run": ["Our DFT code calculated the response to a field and the vibrations at Γ by perturbation theory in r²SCAN+D3, for the relaxed crystal."], "by_quantity": ["birefringence: r²SCAN+D3, of the electrons alone, at long wavelengths; in size", "refractive index: r²SCAN+D3, of the electrons alone, at long wavelengths"], "in_general": "Perturbation theory gives the electronic permittivity and, except in most magnets, the Born charges. Where it can't take the ground state's functional, another stands in. Harmonic vibrations give the ions' part. Against measurements, r²SCAN's electronic permittivity was typically 5% off (HSE06's 2%), at worst 31% high or 66% low, and the top frequency 3%. Across 120 crystals, r²SCAN's static permittivity was typically 4% off below 20, and 21% above. Our DFT code gives the electrons' response and force constants. A repeat uses VASP. Our own scripts take slopes where runs give only forces or Berry phases, impose symmetry and sum rules, find the modes, and apply Gonze and Lee's formulas."}, "notes": ["Our DFT code calculated the response to a field and the vibrations at Γ by perturbation theory in r²SCAN+D3, for the relaxed crystal."], "values": {"electronic_permittivity": 4.62, "static_permittivity": 10.5, "refractive_index": 2.15, "birefringence": 0, "lowest_optical_vibration_at_Γ_in_cm⁻¹": 237, "highest_vibration_at_Γ_without_the_longitudinal_shift_in_cm⁻¹": 237, "highest_vibration_at_Γ_with_the_longitudinal_shift_in_cm⁻¹": 357}, "structure": {"cell": {"a": 5.661}, "sites": [["Ca", "4a", 0, 0, 0], ["S", "4b", 0.5, 0.5, 0.5]], "relaxed_in": "r²SCAN+D3", "starting_structure": "a measured one from the Crystallography Open Database"}, "notes_on_the_results": {"notes": ["Electronic permittivity ε∞, with the ions held: 4.62. Well below the gap and above the vibrations, the mean gives a refractive index of 2.150.", "Born charges in e, as means over directions: Ca +2.32, S −2.32.", "Static permittivity, with the ions free and the cell held: 10.5. The ions' part comes from the vibration at 237 cm⁻¹, whose kinetic energy is 56% S and 44% Ca.", "Optical vibrations at Γ, without the longitudinal shift, in cm⁻¹: 237* (×3). Those marked * are infrared-active. With the field that a long polar wave brings, the highest frequency in any direction is 357 cm⁻¹."]}, "run_times": {"this_calculation": ["Our DFT code, r²SCAN+D3 DFPT Γ-point phonons, permittivity and Born charges with their ground state (2 atoms, 6×6×6 k-mesh, 6×6×6 k-mesh for the field's response in a reduced basis): 23 s on 4 vCPUs (Intel Xeon)."]}}